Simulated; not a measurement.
{"formula": "SrSi7N10", "space_group": "Pc", "property": "electronic permittivity and Born charges", "method": {"name": "HSE06 perturbation theory, with the ions held, on the structure from r²SCAN", "program": "dft", "known_error": "In our tests of HSE06 on 19 crystals without moments, the electronic permittivity was typically 2% from the measured one, and at worst 35% too low."}, "notes": ["The indices and the reflectance, at normal incidence, hold well below the gap and above the vibrations, and the polarisability is by Clausius and Mossotti's relation. A single permittivity is a mean over directions, and the single index and the reflectance follow from the mean electronic permittivity. The principal indices are listed lowest first, and the birefringence is their spread.", "Tensors have x along a and y in the plane of a and b, and a Born tensor is that of the atom at its site's listed position, with a row for each direction of the field. An element's sites are numbered in the structure's order.", "The structure's stability wasn't tested in HSE06.", "The remaining notes are on the crystal's structure and ground state.", "The gap in r²SCAN is typically 20 to 30% too narrow, by our tests."], "structure": {"cell": {"a": 6.835, "b": 6.729, "c": 9.61, "beta": 106.11}, "sites": [["Sr", "2a", 0.005, 0.0507, 0.0054], ["Si", "2a", 0.1015, 0.3761, 0.3556], ["Si", "2a", 0.2852, 0.3654, 0.6721], ["Si", "2a", 0.4121, 0.0258, 0.3372], ["Si", "2a", 0.467, 0.3708, 0.9773], ["Si", "2a", 0.5972, 0.0267, 0.649], ["Si", "2a", 0.6548, 0.3805, 0.2811], ["Si", "2a", 0.8419, 0.395, 0.5913], ["N", "2a", 0.0635, 0.3821, 0.532], ["N", "2a", 0.2037, 0.156, 0.3335], ["N", "2a", 0.2471, 0.416, 0.8405], ["N", "2a", 0.3827, 0.1317, 0.6879], ["N", "2a", 0.4524, 0.4619, 0.1411], ["N", "2a", 0.5043, 0.1175, 0.9931], ["N", "2a", 0.6319, 0.1298, 0.3006], ["N", "2a", 0.6644, 0.4986, 0.4406], ["N", "2a", 0.7952, 0.1659, 0.6437], ["N", "2a", 0.872, 0.422, 0.2263]], "relaxed_in": "r²SCAN", "starting_structure": "a calculated one from the Materials Project"}, "values": {"electronic_permittivity": 3.85, "refractive_index": 1.96, "principal_refractive_indices": [1.956, 1.956, 1.973], "birefringence": 0.017, "reflectance_below_the_gap": 0.105, "electronic_polarisability_Å3_per_formula_unit": 24.7, "electronic_permittivity_tensor": [[3.87, 0, -0.03], [0, 3.83, 0], [-0.03, 0, 3.85]], "born_charges_e": [{"site": "Sr", "mean": 2.61, "tensor": [[2.82, 0.03, -0.05], [0, 2.44, 0.02], [0.05, 0, 2.56]]}, {"site": "Si1", "mean": 3.35, "tensor": [[3.56, -0.26, 0], [-0.23, 3.32, -0.25], [0.03, -0.2, 3.17]]}, {"site": "Si2", "mean": 3.28, "tensor": [[3.17, 0.12, 0.18], [0.09, 3.29, 0.15], [0.15, -0.11, 3.36]]}, {"site": "Si3", "mean": 3.1, "tensor": [[3.14, -0.42, -0.29], [-0.45, 3.13, -0.05], [-0.45, -0.12, 3.05]]}, {"site": "Si4", "mean": 3.27, "tensor": [[2.72, 0.19, 0.04], [0.19, 3.66, -0.04], [0.08, -0.03, 3.44]]}, {"site": "Si5", "mean": 3.12, "tensor": [[3.17, 0.49, -0.38], [0.47, 3.13, 0], [-0.53, 0.06, 3.06]]}, {"site": "Si6", "mean": 3.21, "tensor": [[3.16, 0.24, -0.19], [0.13, 3.13, -0.14], [-0.02, 0.14, 3.33]]}, {"site": "Si7", "mean": 3.37, "tensor": [[3.52, 0.14, -0.07], [-0.05, 3.37, 0.05], [-0.02, 0.14, 3.21]]}, {"site": "N1", "mean": -2.59, "tensor": [[-3.13, 0.09, 0.16], [0.08, -1.71, -0.06], [0.13, -0.01, -2.93]]}, {"site": "N2", "mean": -2.55, "tensor": [[-2.84, 0.88, 0.17], [0.99, -2.87, -0.09], [0.24, -0.06, -1.93]]}, {"site": "N3", "mean": -2.5, "tensor": [[-2.42, 0.58, -0.07], [0.61, -2.37, -0.18], [-0.12, -0.1, -2.72]]}, {"site": "N4", "mean": -2.52, "tensor": [[-2.38, 0.42, 0.19], [0.54, -2.94, 0.37], [0.26, 0.37, -2.25]]}, {"site": "N5", "mean": -2.52, "tensor": [[-2.45, 0.62, 0.05], [0.71, -2.27, -0.04], [0.04, -0.2, -2.84]]}, {"site": "N6", "mean": -2.58, "tensor": [[-1.58, 0.06, -0.08], [0.16, -3.21, 0.08], [-0.14, 0.04, -2.95]]}, {"site": "N7", "mean": -2.44, "tensor": [[-2.26, -0.29, 0.26], [-0.39, -2.87, -0.26], [0.28, -0.28, -2.2]]}, {"site": "N8", "mean": -2.52, "tensor": [[-2.44, 0.62, 0.01], [0.71, -2.17, -0.12], [-0.03, -0.2, -2.96]]}, {"site": "N9", "mean": -2.5, "tensor": [[-2.71, -0.75, 0.31], [-0.76, -2.94, 0.24], [0.28, 0.16, -1.86]]}, {"site": "N10", "mean": -2.57, "tensor": [[-3.04, -0.06, -0.27], [-0.12, -2.11, 0.7], [-0.22, 0.67, -2.55]]}]}, "ground_state": {"method": "r²SCAN", "program": "dft", "energy_above_hull_meV_per_atom": 16, "magnetic_order": "none"}, "run_times": {"this_property": ["HSE06 single point (36 atoms, 8 k-points): 20 s on 16 vCPUs (AMD EPYC).", "HSE06 DFPT permittivity and Born charges with their ground state (36 atoms, 8 k-points, further k-points of its own for the field's response): 1.7 min on 16 vCPUs (AMD EPYC).", "Together these used 33 vCPU-minutes."]}}